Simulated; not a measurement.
{"step": "HCOOH* → COOH* + H*", "covered_by": "hfac*, 2 in the cell, or 1.3 a nm²", "abbreviations": {"hfac": "hexafluoroacetylacetonate, C5HO2F6"}, "face": "Rh(111)", "about": "Part of a network of reactions for the thermal atomic layer deposition of Rh on itself. The slab was cut from the crystal at rev-vdW-DF2's lattice (a = 3.811 Å), and is 6.6 Å thick, with its lowest 50% of atoms held. In rev-vdW-DF2's tests of this slab with Cl, CO and an adatom, a finer k-mesh than the energies' moved an energy of adsorption by up to 0.01 eV (0.6%), a wider cell (where the site was the same) by 0.04 eV (2.1%), and more held layers by 0.06 eV (3.0%), where the percentages are of those energies' mean size. The clean slab has no moment in rev-vdW-DF2, but r²SCAN+rVV10 has a magnetic state that is 3 meV an atom lower, which isn't used.", "method": "Plane-wave PAW DFT in our DFT code. rev-vdW-DF2 made the structures and vibrations, from starts that learned potentials proposed, and r²SCAN+rVV10, optB88-vdW and RPBE are single points on those structures. optB88-vdW is close kin to rev-vdW-DF2, so their agreement shows little. RPBE has no dispersion, so it binds large fragments too weakly, to the slab and to each other. A star marks what is adsorbed. Energies are electronic, with no zero-point energy unless they say so. PET-MAD ran with D3 dispersion. The slab is Rh100, with its lowest 50 atoms held, in a cell of 1.57 nm² by 25 Å, with a dipole correction. Its k-mesh is 2×2 shifted for structures and 3×3 for energies, which are extrapolated from a Gaussian smearing of 0.2 eV. Each energy had a search for lower electronic states. rev-vdW-DF2's also tested for a magnet, and the other methods have spin only where it found one. In a bond or a structure the slab's atoms are marked (s) and the layer's (l), and z is from the slab's highest atom under the layer alone. Atoms count as bonded within 1.22 times the sum of their covalent radii plus 0.1 Å, and hollows of different stacking aren't told apart. Wavenumbers are with the slab held still, so by the reduced mass the stretch of a bond to one of its atoms is too low, by up to about half where that atom is much the lighter. The layer is held still too, so the stretch of a heavy atom's bond to one of its light atoms can be several times too low. The layer's copies are spectators, and whatever the equation names is added to them. Every structure has that same count, which stay whole on the slab but are arranged anew, and its energy is taken against the layer alone, as its own search arranged it, which needn't be the lowest way. What is added can squeeze the spectators into the rest of a small cell, which can cost more than on a wide face at this coverage. Only a metal atom that is added, bare or in a complex, may bond to spectators, and not if one of its ligands is their like. Any other bond to one counts as another species, and so as another step. Whether such a layer would form, or last at a process's temperature, isn't tested here. Each reactant and product is at its lowest found, in a cell of its own with the whole layer.", "the_layer_alone_in_rev-vdW-DF2": {"copies_by_their_bonds": {"C to 1 Rh (×3); O to 1 Rh; O to 2 Rh": 2}}, "search": "The learned potential PET-MAD began 18 scans and 40 guesses with the bonds half made, tried tops in 64 further arrangements of the spectators, and refined the lowest. DFT tried 3 of its lowest paths, and a lower one may exist. Moves between sites, of the spectators too, are taken to be faster than the step.", "known_errors": ["Against 15 barriers of small molecules on Ru, Rh, Ir and NiAl, derived from measurements (three are those of functionals that match molecular beams, one of them RPBE), the mean absolute error was 0.41 eV (46% of the mean size) in rev-vdW-DF2, 0.50 (55%) in r²SCAN+rVV10, 0.35 (39%) in optB88-vdW and 0.16 (18%) in RPBE. On average rev-vdW-DF2 put the 7 from the gas 0.56 eV (77%) too low, the 5 splittings on the surface 0.29 eV (31%) too low and the 3 recombinations 0.28 eV (22%) too high. In rev-vdW-DF2, 29 differences between them of over 0.2 eV (0.87 on average) were 58% off, and 86% had the right sign. So rev-vdW-DF2 missed our pass mark (0.2 eV and 25%, with differences under 50% off and 85% right in sign). RPBE met it. Trends between faces are barely tested. No measured case had a halogen, a precursor or a large ligand, or was on Mo or a silicide.", "That check is of clean faces. Among spectators only two values were checked, water's binding among O on Ru and CO's barrier to burning among O on Rh (with 0.44 of a layer, against the measured 0.5), and the mean absolute error was 0.18 eV (20% of the mean size) in rev-vdW-DF2, 0.33 (37%) in r²SCAN+rVV10, 0.18 (21%) in optB88-vdW and 0.27 (30%) in RPBE. These are too few for a pass.", "A lower arrangement may exist. A fragment that is no step's reactant has seldom had such a start.", "Of 161 random states and tops on covered faces, a search twice as long from another seed found one lower by over 0.1 eV for 29 (18%), by 1.12 eV at most, and only a higher one for 25. It found one for 1 of the 2 that had none.", "In 14 random cases with no spin in the narrower cells, VASP's r²SCAN+rVV10 gave the saddles' heights over their two ends within 0.008 eV of this program's on average (1.0% of their mean size), and 0.04 eV at worst."], "outcome": "The top is a saddle that was converged on DFT's forces, with a negative curvature along its mode. DFT relaxations from its two sides gave the structures before and after it. Those could stop at 0.05 eV/Å, so either may be a shelf and no true minimum.", "top_above_the_reactants_eV": {"covered": {"rev-vdW-DF2": 0.46, "r²SCAN+rVV10": 0.45, "optB88-vdW": 0.53, "RPBE": 0.56, "range": "0.11 eV, 22% of their mean size (0.08 eV without RPBE)"}}, "top_above_the_free_molecule_eV": {"covered": {"rev-vdW-DF2": -0.42, "r²SCAN+rVV10": -0.67, "optB88-vdW": -0.43, "RPBE": 0.52, "range": "1.19 eV, 233% of their mean size (0.25 eV without RPBE)", "signs": "differ, but only by RPBE's"}, "clean": {"rev-vdW-DF2": -0.28, "r²SCAN+rVV10": -0.53, "optB88-vdW": -0.28, "RPBE": 0.53}}, "top_above_the_products_eV": {"covered": {"rev-vdW-DF2": 1.08, "r²SCAN+rVV10": 1.19, "optB88-vdW": 1.05, "RPBE": 1.01, "range": "0.18 eV, 17% of their mean size (0.14 eV without RPBE)"}, "clean": {"rev-vdW-DF2": 1.05, "r²SCAN+rVV10": 1.15, "optB88-vdW": 1.0, "RPBE": 1.03}}, "reaction_energy_eV": {"covered": {"rev-vdW-DF2": -0.62, "r²SCAN+rVV10": -0.74, "optB88-vdW": -0.52, "RPBE": -0.45, "range": "0.29 eV, 50% of their mean size (0.22 eV without RPBE)", "signs": "agree"}}, "rise_of_the_top_from_the_clean_face_eV": {"rev-vdW-DF2": -0.14, "r²SCAN+rVV10": -0.15, "optB88-vdW": -0.15, "RPBE": -0.01, "range": "0.14 eV, 124% of their mean size (0.01 eV without RPBE)", "signs": "too near zero to tell"}, "rates": {"about": "By transition-state theory, at kT/h over the highest in free energy of the top and the two sides, with no tunnelling, diffusion or count of equivalent paths. Where two fragments meet, a constant is per site, and is to be multiplied by both coverages. The adsorbate's atoms vibrate harmonically on a rigid slab, with imaginary modes and those under 50 cm⁻¹ raised to that, which understates the entropy of what is loosely bound. They leave out the layer's own vibrations and the entropy of its arrangements.", "°C": [200, 300, 400], "forward": {"rev-vdW-DF2_zero_point_change_to_the_top_eV": -0.08, "rev-vdW-DF2_prefactor_over_the_top_at_300_°C_per_s": "2.6e+12", "log10_rate_constant_per_s": {"rev-vdW-DF2": [8.4, 9.1, 9.6], "r²SCAN+rVV10": [8.5, 9.2, 9.7], "optB88-vdW": [7.6, 8.5, 9.1], "RPBE": [7.3, 8.2, 8.9], "range": [1.2, 1.0, 0.8], "range_without_RPBE": [0.9, 0.7, 0.6]}}, "backward": {"rev-vdW-DF2_zero_point_change_to_the_top_eV": 0.04, "rev-vdW-DF2_prefactor_over_the_top_at_300_°C_per_s": "1.4e+13", "log10_rate_constant_per_s": {"rev-vdW-DF2": [1.2, 3.3, 4.8], "r²SCAN+rVV10": [0.0, 2.4, 4.0], "optB88-vdW": [1.5, 3.5, 5.0], "RPBE": [1.9, 3.9, 5.3], "range": [1.9, 1.5, 1.3], "range_without_RPBE": [1.5, 1.1, 1.0]}}, "from_the_gas": {"about": "Of an ideal gas that is trapped at every collision, and then either leaves or takes this step, on 15 sites a nm². It assumes a free way to where the path begins, which may be a ready hole in the layer, so the real chance may be orders of magnitude lower.", "collisions_per_site_and_s_at_10_Pa": [12000.0, 11000.0, 10000.0], "log10_chance_per_collision_if_the_way_in_is_free": {"rev-vdW-DF2": [-0.2, -0.6, -1.0], "r²SCAN+rVV10": [0.0, 0.0, 0.0], "optB88-vdW": [-0.1, -0.5, -0.9], "RPBE": [-9.7, -8.7, -8.0], "range": [9.7, 8.7, 8.0], "range_without_RPBE": [0.2, 0.6, 1.0]}}}, "in_rev-vdW-DF2": {"apart": {"HCOOH*": "O to 1 Rh", "H*": "H to 3 Rh", "COOH*": "O to 1 Rh; C to 1 Rh"}, "along_the_path": {"before": {"eV_against_the_top_on_the_structures_mesh": -0.39, "parting_C2–H3_Å": 1.1, "bonded": "O to 1 Rh"}, "top": {"eV_against_the_top_on_the_structures_mesh": 0.0, "parting_C2–H3_Å": 1.21, "bonded": "O to 1 Rh; C to 1 Rh; H to 1 Rh"}, "after": {"eV_against_the_top_on_the_structures_mesh": -0.75, "parting_C2–H3_Å": 2.39, "bonded": "O to 1 Rh; C to 1 Rh; H to 3 Rh"}}, "at_the_top": {"bonds_to_the_slab_Å": {"O1–Rh(s)": [2.14], "C2–Rh(s)": [2.17], "H3–Rh(s)": [1.84]}, "own_bonds_Å": {"O1–C2": 1.27, "C2–H3": 1.21, "C2–O4": 1.33, "O4–H5": 0.98}, "bader_charge_e": -0.11, "bader_charges_e": {"O1": -1.05, "C2": 1.33, "H3": 0.07, "O4": -1.05, "H5": 0.6}, "work_function_eV": {"the_layer_alone": 5.93, "with_it": 5.67}, "wavenumbers_cm-1": "128i 96 130 165 195 277 555 629 898 1043 1149 1281 1431 1903 3533", "to_the_nearest_spectators_Å": ["H5–F(l) 2.12", "O4–F(l) 2.95"], "structure_Å": "O1 0.00 0.00 1.87; C2 -0.64 -1.09 1.89; H3 -0.12 -2.13 1.55; O4 -1.53 -1.35 2.85; H5 -1.75 -0.51 3.31; Rh(s) 0.43 0.41 -0.20; Rh(s) -0.90 -1.90 -0.10; F(l) -3.30 0.82 2.74; F(l) -2.48 -4.13 2.55"}}, "notes": ["Some of the clean face's values are from a cell of another width.", "On the clean face, the saddle's mode hardly changes the reacting C–H distance, so it's mainly another motion, such as a turn, a slide or an approach to the slab."], "doubts": ["The barrier to getting through the layer from the gas has no estimate here, and may be what limits this step."], "run_times": ["a search for a fragment's layers with the learned potential PET-MAD (184 atoms): 4,902 s on 16 vCPUs (AMD EPYC).", "anneals by molecular dynamics, and relaxations with a learned potential, and not DFT (128 atoms): 99 s on one shared H100.", "relaxations with a learned potential, and not DFT (128 atoms): 2 s on one shared H100.", "rev-vdW-DF2 relaxation of a slab in our DFT code, 4 runs (128 atoms): 282 to 428 s each on 16 vCPUs (AMD EPYC).", "rev-vdW-DF2 single point on a slab in our DFT code, with a search for lower electronic states, 4 runs (128 to 133 atoms): 104 to 2,424 s each on 16 vCPUs (AMD EPYC, Intel Xeon).", "a search for a fragment's poses with the learned potential PET-MAD (105 atoms): 525 s on 16 vCPUs (AMD EPYC).", "a search for a step's saddles with the learned potential PET-MAD, 2 runs (105 to 133 atoms): 2,205 to 2,936 s each on 16 vCPUs (Intel Xeon).", "a search for a fragment's poses among spectators with the learned potential PET-MAD (133 atoms): 604 s on 16 vCPUs (AMD EPYC).", "rev-vdW-DF2 search for a saddle and its ends in our DFT code, with the learned potential PET-MAD choosing the steps (133 atoms): 3,016 s on 16 vCPUs (Intel Xeon).", "r²SCAN+rVV10 single point on a slab in our DFT code, with a search for lower electronic states, 2 runs (128 to 133 atoms): 611 to 762 s each on 16 vCPUs (Intel Xeon).", "optB88-vdW single point on a slab in our DFT code, with a search for lower electronic states, 2 runs (128 to 133 atoms): 108 to 548 s each on 16 vCPUs (AMD EPYC, Intel Xeon).", "RPBE single point on a slab in our DFT code, with a search for lower electronic states, 2 runs (128 to 133 atoms): 91 to 133 s each on 16 vCPUs (AMD EPYC, Intel Xeon).", "rev-vdW-DF2 force constants of an adsorbate by finite differences in our DFT code (133 atoms): 1,224 s on 16 vCPUs (AMD EPYC)."]}